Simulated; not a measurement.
{"formula": "BaSr2O3", "space_group": "P-3m1", "property": "lattice thermal conductivity", "of": {"temperature_K": 600}, "method": {"name": "the phonons' Boltzmann equation with three-phonon, four-phonon and isotope scattering, and wave-like tunnelling between branches, on forces from r²SCAN", "program": "The DFT code, phono3py 4.13 and FourPhonon 1.3, with our own scripts for the force constants", "known_error": "In our tests near 300 K, some in PBEsol, crystals that were too anharmonic for this method or had imaginary modes came out at 0.3 to 4 times the measured value."}, "notes": ["Ba and Sr are ordered here on sites with like surroundings, over which a real sample may mix them at random. The conductivity is the ordered model's. Scattering by disorder is left out, so the disordered alloy's may be several times lower, above all where it mixes unlike masses.", "Wavevectors q are in the reciprocal axes of the conventional cell.", "The remaining notes are on the crystal's structure and ground state.", "The gap in r²SCAN is typically 20 to 30% too narrow, by our tests."], "caution": "Some of these results are doubtful; see the notes after them.", "values": {"conductivity_W_per_m_K": null}, "structure": {"cell": {"a": 3.731, "c": 9.195}, "sites": [["Ba", "1a", 0, 0, 0], ["Sr", "2d", "1/3", "2/3", 0.3404], ["O", "1b", 0, 0, 0.5], ["O", "2d", "1/3", "2/3", 0.8189]], "relaxed_in": "r²SCAN", "starting_structure": "a calculated one from the Open Quantum Materials Database"}, "ground_state": {"method": "r²SCAN", "program": "dft", "energy_above_hull_meV_per_atom": 20, "magnetic_order": "none"}, "notes_on_the_results": {"notes": ["The conductivity isn't settled, since at 600 K the calculated widths of its phonons are on average 9.2% of their frequencies, and we trust this perturbation theory only up to 8%. The fitted force constants give no imaginary phonon.", "The solution itself came to 2.08 W/(m K), as a mean over directions. That and the figures below may be far off, and count as no values. In our tests, crystals that were too anharmonic mostly came out at 0.4 to 0.9 times their measured conductivities, but CuI at 4 times. The force constants were fitted to the forces in 124 randomly displaced supercells, with Born charges found by perturbation theory with r²SCAN.", "By direction, the solution came to 2.09 W/(m K) in the plane of a and b, and 2.07 along c.", "The heat capacity is 2.19 MJ/(m³ K). In displacements as large as classical thermal motion's, the cubic forces are 23% of the harmonic ones. The strongest bonds set that figure, which says little of a loosely held atom. Over all the modes, most of which carry little heat, the phonons' widths are on average 9.2% of their frequencies. Four-phonon collisions make 19% of the scattering of those that carry the heat.", "Half of the heat is carried by phonons below 61 cm⁻¹, and nine tenths below 236, in a spectrum that reaches 449. Half is carried by free paths of over 7.7 nm, in modes that hold 1.5% of the heat capacity. Half is carried by phonons that are faster than 2.6 km/s, and half by those that live longer than 3.3 ps. These medians follow whichever modes still carry the heat, so more scattering can raise them.", "By frequency, in steps of 50 cm⁻¹ from zero, the shares of the heat are 40, 30, 15, 3, 3, 1, 2 and 4%, with 2% above 400. By branch, counted from the lowest at each wavevector, the first 6 carry 18, 22, 22, 8, 4 and 5%, and the other 12 together 20%.", "These are the 8 modes with the largest shares of the heat on this mesh of 2,023 wavevectors, each with its number of equivalent wavevectors, its frequency, speed and lifetime, and their joint share: branch 3 at q = (0, 0, 1/7), ×2, 27 cm⁻¹, 5.3 km/s, 43 ps, 4.3%; branch 1 at q = (1/17, 0, 1/7), ×6, 23 cm⁻¹, 2.7 km/s, 54 ps, 3.9%; branch 3 at q = (1/17, 0, 0), ×6, 31 cm⁻¹, 5.1 km/s, 12 ps, 3.8%; branch 2 at q = (1/17, 0, 1/7), ×6, 23 cm⁻¹, 2.8 km/s, 46 ps, 3.6%; branch 3 at q = (0, 1/17, 1/7), ×6, 41 cm⁻¹, 5.0 km/s, 12 ps, 3.1%; branch 1 at q = (1/17, 0, 0), ×6, 18 cm⁻¹, 2.9 km/s, 18 ps, 1.7%; branch 1 at q = (0, 1/17, 1/7), ×6, 23 cm⁻¹, 2.9 km/s, 21 ps, 1.7%; branch 3 at q = (1/17, 0, 1/7), ×6, 43 cm⁻¹, 5.1 km/s, 5.8 ps, 1.5%. The modes nearest Γ also stand for the longer waves that the mesh misses, so their shares, and those of the lowest frequencies, depend on the mesh. The four-phonon rates are sampled at random, so the lifetime and share of a mode that is scattered mostly that way can be far off.", "It would be 21% higher without four-phonon scattering, the same with one isotope of each element, and 1% lower by relaxation times, which treat every collision as resisting the flow. Tunnelling between modes gives 16% of it, or 0.34 W/(m K), which is left out of the shares of the heat above. Our own correction for the longest sound waves, which phono3py's mesh samples poorly, gives 9% of the conductivity. In grains of 100 nm, whose walls scatter every phonon, it is 1.74 W/(m K), or 84% as much. Of the heat in those grains, tunnelling aside, half is carried below 79 cm⁻¹ and nine tenths below 302, and the lowest three branches carry 54%. With the bulk crystal's tunnelling, the conductivity within such a grain is 1.81 W/(m K) along a, 1.81 along b and 1.61 along c. Tunnelling isn't calculated again for the mean values without four-phonon scattering, with one isotope of each element and in grains, but is held at 0.34 W/(m K).", "By the fitted force constants, the lowest optical mode at Γ is 67 cm⁻¹, moving the atoms mostly perpendicular to c, with 61% of its kinetic energy on Ba and 36% on Sr; and the lowest mode of the waves that double the cell, at A, is 45 cm⁻¹, moving the atoms mostly perpendicular to c, with 87% of its kinetic energy on Ba and 10% on Sr.", "At 600 K its phonons are strongly damped. Heat then also shifts their frequencies, which is left out, and can change the value by a third or more.", "A separate calculation of its harmonic spectrum, by frozen waves, found no imaginary mode at its own wavevectors."]}, "run_times": {"this_property": ["Drawing of randomly displaced supercells: 1 s on 4 vCPUs (Intel Xeon).", "r²SCAN single point, 128 runs: from 7 s (18 atoms, 2×2×2 k-mesh) to 20 s (30 atoms, 8 k-points) on 4 vCPUs (AMD EPYC), summing to 27 min.", "r²SCAN DFPT permittivity and Born charges with their ground state (6 atoms, 72 k-points, further k-points of its own for the field's response): 12 s on 4 vCPUs (Intel Xeon 6975P-C).", "phono3py and FourPhonon, phonon Boltzmann transport with three-phonon scattering and randomly sampled four-phonon processes, after a fit of force constants to given forces (6 atoms, 2,023 three-phonon q-points): 7.3 min on 16 vCPUs (AMD EPYC).", "Together these used 3.7 vCPU-hours."]}}